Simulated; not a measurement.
{"material": "amorphous Sc₀.₆Ge₀.₄O₁.₂₄N₀.₃₁ on 4H-SiC", "family": "amorphous insulators on GaN and silicon carbide", "design": {"channel": "4H-SiC", "host": "Sc", "guest": "Ge", "share": 0.4, "nitrogen": 0.2}, "what": "one periodic stack of amorphous Sc₀.₆Ge₀.₄O₁.₂₄N₀.₃₁ and 4H-SiC(0001), with two interfaces", "formula": "Sc25C120Ge17H24N15O61Si120", "method": "Quenched from the melt with the learned potential PET-MAD, and partly relaxed in r²SCAN with the channel's inner planes held. The barriers use this stack's line-up, HSE06 edges for the channel, and dielectric-dependent PBE0 edges for the vibrating glass. The channel is two mirrored halves, whose backs are capped with hydrogen and face each other across a gap.", "check_against_measurements": {"summary": "Barriers for holes were compared with 18 photoemission values from three groups, mostly of simple oxides on GaN. A change of insulator within one group's values was 0.63 eV off, against 1.03 eV for predicting no change, but among the metal oxides alone it was hardly better than predicting no change. Barriers for electrons failed the same check (1.6 eV off, no better than no change), and oxynitrides, the interface's own dipole and the other properties are unchecked.", "properties": {"barrier for holes": {"bar": "missed, with an error in a change of 0.63 eV, where 0.5 was allowed and predicting no change gives 1.03", "least_change_taken_as_resolved": "0.65 eV"}}, "failed": {"barrier for electrons": "an error in a change of 1.63 eV, against a bar of 0.50 and 1.60 for predicting no change"}}, "known_limit": "Against 12 measured cases on GaN and SiC, ten of this method's conduction edges were within about 0.8 eV, as often high as low. MgO's was about 3 eV too low, and that of an oxide of Al and Ti 1.5 eV too high. So a change in the barrier for electrons between insulators was no better than predicting none.", "caveats": ["By our own rule, a cell is partly crystallised if its cations' strongest Bragg peak is over half a perfect crystal's. Glassy ones have 0.15 to 0.4 of it, and some lie between.", "The hybrid's gaps of these glasses can miss those of real films by about 2 eV either way. Silica's is 9.9 eV against a measured 8.9 (Afanas'ev and Stesmans, 2000), and MgO's barriers on GaN are 2.3 eV for holes and 0.1 for electrons, against a measured 1.2 and 2.8 (Supardan and colleagues, 2019)."], "quench_ps": 13.8, "partly_crystallised": false, "strongest_bragg_peak_of_the_cations": 0.34, "barriers_ev": {"electrons": 0.251, "holes": 1.333}, "r2scan_gap_at_one_k_point_ev": 2.632, "largest_force_left_ev_angstrom": 0.09, "structure_from_learned_potential": {"lattice_angstrom": [[9.228, 5.328, 0.0], [-9.228, 5.328, 0.0], [0.0, 0.0, 46.192]], "sites_fractional": [["Si", 0.0001, 0.5003, 0.5932], ["Si", 0.1709, 0.836, 0.5937], ["Si", 0.0053, 0.0097, 0.5936], ["Si", 0.1683, 0.336, 0.5919], ["Si", 0.3352, 0.6674, 0.5928], ["Si", 0.3359, 0.1684, 0.5935], ["Si", 0.5001, 0.5, 0.5927], ["Si", 0.6702, 0.8339, 0.5936], ["Si", 0.5019, 0.0045, 0.5945], ["Si", 0.6677, 0.3347, 0.5948], ["Si", 0.8386, 0.6757, 0.5951], ["Si", 0.8315, 0.1647, 0.5945], ["C", 0.1679, 0.6673, 0.5798], ["C", 0.3356, 0.0021, 0.5799], ["C", 0.1715, 0.1711, 0.5792], ["C", 0.3353, 0.5026, 0.5789], ["C", 0.5028, 0.8364, 0.5809], ["C", 0.5023, 0.3346, 0.58], ["C", 0.6684, 0.6674, 0.5802], ["C", 0.8344, 0.0005, 0.5799], ["C", 0.6676, 0.1689, 0.5803], ["C", 0.8342, 0.5041, 0.5812], ["C", 0.0051, 0.8401, 0.5805], ["C", 0.9993, 0.3334, 0.5798], ["Si", 0.1666, 0.6666, 0.5388], ["Si", 0.3336, 0.0004, 0.539], ["Si", 0.1674, 0.1671, 0.5386], ["Si", 0.3336, 0.5005, 0.5384], ["Si", 0.5008, 0.8342, 0.5392], ["Si", 0.5006, 0.3334, 0.539], ["Si", 0.6673, 0.6668, 0.539], ["Si", 0.8333, 0.9999, 0.539], ["Si", 0.6667, 0.167, 0.5393], ["Si", 0.8331, 0.5007, 0.5395], ["Si", 0.0009, 0.8346, 0.5393], ["Si", 0.9994, 0.3331, 0.5389], ["C", 0.1667, 0.5, 0.5253], ["C", 0.3333, 0.8333, 0.5253], ["C", 0.1667, 1.0, 0.5253], ["C", 0.3333, 0.3333, 0.5253], ["C", 0.5, 0.6667, 0.5253], ["C", 0.5, 0.1667, 0.5253], ["C", 0.6667, 0.5, 0.5253], ["C", 0.8333, 0.8333, 0.5253], ["C", 0.6667, 1.0, 0.5253], ["C", 0.8333, 0.3333, 0.5253], ["C", 0.0, 0.6667, 0.5253], ["C", 0.0, 0.1667, 0.5253], ["Si", 0.1667, 0.5, 0.4843], ["Si", 0.3333, 0.8333, 0.4843], ["Si", 0.1667, 1.0, 0.4843], ["Si", 0.3333, 0.3333, 0.4843], ["Si", 0.5, 0.6667, 0.4843], ["Si", 0.5, 0.1667, 0.4843], ["Si", 0.6667, 0.5, 0.4843], ["Si", 0.8333, 0.8333, 0.4843], ["Si", 0.6667, 1.0, 0.4843], ["Si", 0.8333, 0.3333, 0.4843], ["Si", 0.0, 0.6667, 0.4843], ["Si", 0.0, 0.1667, 0.4843], ["C", 0.1667, 0.6667, 0.4706], ["C", 0.3333, 0.0, 0.4706], ["C", 0.1667, 0.1667, 0.4706], ["C", 0.3333, 0.5, 0.4706], ["C", 0.5, 0.8333, 0.4706], ["C", 0.5, 0.3333, 0.4706], ["C", 0.6667, 0.6667, 0.4706], ["C", 0.8333, 0.0, 0.4706], ["C", 0.6667, 0.1667, 0.4706], ["C", 0.8333, 0.5, 0.4706], ["C", 0.0, 0.8333, 0.4706], ["C", 0.0, 0.3333, 0.4706], ["Si", 0.1667, 0.6667, 0.4297], ["Si", 0.3333, 0.0, 0.4297], ["Si", 0.1667, 0.1667, 0.4297], ["Si", 0.3333, 0.5, 0.4297], ["Si", 0.5, 0.8333, 0.4297], ["Si", 0.5, 0.3333, 0.4297], ["Si", 0.6667, 0.6667, 0.4297], ["Si", 0.8333, 0.0, 0.4297], ["Si", 0.6667, 0.1667, 0.4297], ["Si", 0.8333, 0.5, 0.4297], ["Si", 0.0, 0.8333, 0.4297], ["Si", 0.0, 0.3333, 0.4297], ["C", 1.0, 0.5, 0.4162], ["C", 0.1667, 0.8333, 0.4162], ["C", 0.0, 0.0, 0.4162], ["C", 0.1667, 0.3333, 0.4162], ["C", 0.3333, 0.6667, 0.4162], ["C", 0.3333, 0.1667, 0.4162], ["C", 0.5, 0.5, 0.4162], ["C", 0.6667, 0.8333, 0.4162], ["C", 0.5, 1.0, 0.4162], ["C", 0.6667, 0.3333, 0.4162], ["C", 0.8333, 0.6667, 0.4162], ["C", 0.8333, 0.1667, 0.4162], ["Si", 1.0, 0.5, 0.3752], ["Si", 0.1667, 0.8333, 0.3752], ["Si", 0.0, 0.0, 0.3752], ["Si", 0.1667, 0.3333, 0.3752], ["Si", 0.3333, 0.6667, 0.3752], ["Si", 0.3333, 0.1667, 0.3752], ["Si", 0.5, 0.5, 0.3752], ["Si", 0.6667, 0.8333, 0.3752], ["Si", 0.5, 1.0, 0.3752], ["Si", 0.6667, 0.3333, 0.3752], ["Si", 0.8333, 0.6667, 0.3752], ["Si", 0.8333, 0.1667, 0.3752], ["C", 0.1667, 0.6667, 0.3616], ["C", 0.3333, 0.0, 0.3616], ["C", 0.1667, 0.1667, 0.3616], ["C", 0.3333, 0.5, 0.3616], ["C", 0.5, 0.8333, 0.3616], ["C", 0.5, 0.3333, 0.3616], ["C", 0.6667, 0.6667, 0.3616], ["C", 0.8333, 0.0, 0.3616], ["C", 0.6667, 0.1667, 0.3616], ["C", 0.8333, 0.5, 0.3616], ["C", 0.0, 0.8333, 0.3616], ["C", 0.0, 0.3333, 0.3616], ["H", 0.1667, 0.6667, 0.3384], ["H", 0.3333, 0.0, 0.3384], ["H", 0.1667, 0.1667, 0.3384], ["H", 0.3333, 0.5, 0.3384], ["H", 0.5, 0.8333, 0.3384], ["H", 0.5, 0.3333, 0.3384], ["H", 0.6667, 0.6667, 0.3384], ["H", 0.8333, 0.0, 0.3384], ["H", 0.6667, 0.1667, 0.3384], ["H", 0.8333, 0.5, 0.3384], ["H", 0.0, 0.8333, 0.3384], ["H", 0.0, 0.3333, 0.3384], ["Si", 0.9968, 0.4985, 0.9992], ["Si", 0.1684, 0.8354, 0.9976], ["Si", 0.9987, 0.9993, 0.0007], ["Si", 0.1646, 0.33, 0.9981], ["Si", 0.3307, 0.6644, 0.9987], ["Si", 0.3314, 0.1648, 0.0013], ["Si", 0.4961, 0.4988, 0.9999], ["Si", 0.6668, 0.8312, 0.9991], ["Si", 0.5039, 0.0006, 0.0002], ["Si", 0.6621, 0.33, 0.0005], ["Si", 0.8356, 0.6674, 0.0013], ["Si", 0.8318, 0.1633, 0.0007], ["C", 0.1643, 0.6667, 0.0121], ["C", 0.3345, 0.9984, 0.013], ["C", 0.165, 0.1664, 0.0137], ["C", 0.3292, 0.4973, 0.013], ["C", 0.4994, 0.8313, 0.0125], ["C", 0.4976, 0.3328, 0.0137], ["C", 0.6659, 0.6651, 0.0133], ["C", 0.8313, 0.9971, 0.0139], ["C", 0.6669, 0.1666, 0.0142], ["C", 0.8308, 0.4973, 0.0133], ["C", 0.0025, 0.8344, 0.0135], ["C", 0.9997, 0.3328, 0.0126], ["Si", 0.1662, 0.6669, 0.0537], ["Si", 0.3332, 0.9991, 0.0543], ["Si", 0.1663, 0.1671, 0.0545], ["Si", 0.3321, 0.4992, 0.0541], ["Si", 0.4998, 0.8328, 0.054], ["Si", 0.4996, 0.3335, 0.0546], ["Si", 0.6664, 0.6666, 0.0544], ["Si", 0.8327, 0.9992, 0.0546], ["Si", 0.6667, 0.1667, 0.0548], ["Si", 0.833, 0.4993, 0.0545], ["Si", 0.001, 0.8338, 0.0544], ["Si", 0.0005, 0.3337, 0.0541], ["C", 0.1667, 0.5, 0.068], ["C", 0.3333, 0.8333, 0.068], ["C", 0.1667, 1.0, 0.068], ["C", 0.3333, 0.3333, 0.068], ["C", 0.5, 0.6667, 0.068], ["C", 0.5, 0.1667, 0.068], ["C", 0.6667, 0.5, 0.068], ["C", 0.8333, 0.8333, 0.068], ["C", 0.6667, 1.0, 0.068], ["C", 0.8333, 0.3333, 0.068], ["C", 0.0, 0.6667, 0.068], ["C", 0.0, 0.1667, 0.068], ["Si", 0.1667, 0.5, 0.109], ["Si", 0.3333, 0.8333, 0.109], ["Si", 0.1667, 1.0, 0.109], ["Si", 0.3333, 0.3333, 0.109], ["Si", 0.5, 0.6667, 0.109], ["Si", 0.5, 0.1667, 0.109], ["Si", 0.6667, 0.5, 0.109], ["Si", 0.8333, 0.8333, 0.109], ["Si", 0.6667, 1.0, 0.109], ["Si", 0.8333, 0.3333, 0.109], ["Si", 0.0, 0.6667, 0.109], ["Si", 0.0, 0.1667, 0.109], ["C", 0.1667, 0.6667, 0.1227], ["C", 0.3333, 0.0, 0.1227], ["C", 0.1667, 0.1667, 0.1227], ["C", 0.3333, 0.5, 0.1227], ["C", 0.5, 0.8333, 0.1227], ["C", 0.5, 0.3333, 0.1227], ["C", 0.6667, 0.6667, 0.1227], ["C", 0.8333, 0.0, 0.1227], ["C", 0.6667, 0.1667, 0.1227], ["C", 0.8333, 0.5, 0.1227], ["C", 0.0, 0.8333, 0.1227], ["C", 0.0, 0.3333, 0.1227], ["Si", 0.1667, 0.6667, 0.1635], ["Si", 0.3333, 0.0, 0.1635], ["Si", 0.1667, 0.1667, 0.1635], ["Si", 0.3333, 0.5, 0.1635], ["Si", 0.5, 0.8333, 0.1635], ["Si", 0.5, 0.3333, 0.1635], ["Si", 0.6667, 0.6667, 0.1635], ["Si", 0.8333, 0.0, 0.1635], ["Si", 0.6667, 0.1667, 0.1635], ["Si", 0.8333, 0.5, 0.1635], ["Si", 0.0, 0.8333, 0.1635], ["Si", 0.0, 0.3333, 0.1635], ["C", 1.0, 0.5, 0.177], ["C", 0.1667, 0.8333, 0.177], ["C", 0.0, 0.0, 0.177], ["C", 0.1667, 0.3333, 0.177], ["C", 0.3333, 0.6667, 0.177], ["C", 0.3333, 0.1667, 0.177], ["C", 0.5, 0.5, 0.177], ["C", 0.6667, 0.8333, 0.177], ["C", 0.5, 1.0, 0.177], ["C", 0.6667, 0.3333, 0.177], ["C", 0.8333, 0.6667, 0.177], ["C", 0.8333, 0.1667, 0.177], ["Si", 1.0, 0.5, 0.218], ["Si", 0.1667, 0.8333, 0.218], ["Si", 0.0, 0.0, 0.218], ["Si", 0.1667, 0.3333, 0.218], ["Si", 0.3333, 0.6667, 0.218], ["Si", 0.3333, 0.1667, 0.218], ["Si", 0.5, 0.5, 0.218], ["Si", 0.6667, 0.8333, 0.218], ["Si", 0.5, 1.0, 0.218], ["Si", 0.6667, 0.3333, 0.218], ["Si", 0.8333, 0.6667, 0.218], ["Si", 0.8333, 0.1667, 0.218], ["C", 0.1667, 0.6667, 0.2317], ["C", 0.3333, 0.0, 0.2317], ["C", 0.1667, 0.1667, 0.2317], ["C", 0.3333, 0.5, 0.2317], ["C", 0.5, 0.8333, 0.2317], ["C", 0.5, 0.3333, 0.2317], ["C", 0.6667, 0.6667, 0.2317], ["C", 0.8333, 0.0, 0.2317], ["C", 0.6667, 0.1667, 0.2317], ["C", 0.8333, 0.5, 0.2317], ["C", 0.0, 0.8333, 0.2317], ["C", 0.0, 0.3333, 0.2317], ["H", 0.1667, 0.6667, 0.2549], ["H", 0.3333, 0.0, 0.2549], ["H", 0.1667, 0.1667, 0.2549], ["H", 0.3333, 0.5, 0.2549], ["H", 0.5, 0.8333, 0.2549], ["H", 0.5, 0.3333, 0.2549], ["H", 0.6667, 0.6667, 0.2549], ["H", 0.8333, 0.0, 0.2549], ["H", 0.6667, 0.1667, 0.2549], ["H", 0.8333, 0.5, 0.2549], ["H", 0.0, 0.8333, 0.2549], ["H", 0.0, 0.3333, 0.2549], ["O", 0.5113, 0.0793, 0.7415], ["O", 0.5018, 0.5928, 0.9119], ["Sc", 0.4964, 0.1694, 0.6601], ["O", 0.7968, 0.8344, 0.9111], ["Sc", 0.32, 0.5187, 0.9363], ["O", 0.4897, 0.0058, 0.6302], ["O", 0.1155, 0.4757, 0.9098], ["Ge", 0.6949, 0.2384, 0.8801], ["O", 0.4847, 0.4936, 0.6283], ["O", 0.3287, 0.8084, 0.8629], ["Sc", 0.6735, 0.6478, 0.9411], ["N", 0.9927, 0.2844, 0.6772], ["O", 0.2893, 0.5417, 0.8527], ["O", 0.3688, 0.9912, 0.6855], ["Sc", 0.9849, 0.9262, 0.8862], ["O", 0.2324, 0.0363, 0.732], ["O", 0.4726, 0.788, 0.6825], ["Sc", 0.3306, 0.6414, 0.7099], ["N", 0.1568, 0.3229, 0.9591], ["Ge", 0.9102, 0.1228, 0.8352], ["Ge", 0.0173, 0.2923, 0.7171], ["O", 0.3043, 0.7247, 0.8019], ["O", 0.8868, 0.9535, 0.8495], ["Sc", 0.3586, 0.154, 0.8778], ["Sc", 0.7489, 0.9901, 0.931], ["O", 0.0631, 0.6304, 0.8432], ["Ge", 0.7361, 0.5124, 0.8799], ["O", 0.5232, 0.0926, 0.8638], ["O", 0.8774, 0.8377, 0.7437], ["Sc", 0.8224, 0.3219, 0.658], ["O", 0.9556, 0.1383, 0.9169], ["O", 0.8452, 0.6717, 0.9658], ["O", 0.839, 0.4158, 0.8683], ["N", 0.8604, 0.102, 0.7987], ["Sc", 0.6853, 0.2723, 0.7406], ["O", 0.9851, 0.496, 0.963], ["O", 0.3394, 0.2916, 0.8542], ["Ge", 0.9284, 0.1129, 0.6544], ["O", 0.426, 0.0918, 0.9201], ["N", 0.4407, 0.3445, 0.7531], ["Sc", 0.332, 0.3309, 0.6533], ["O", 0.2679, 0.7798, 0.732], ["O", 0.6757, 0.8286, 0.9634], ["N", 0.8742, 0.9587, 0.6782], ["Sc", 0.9584, 0.3236, 0.9364], ["O", 0.5965, 0.9078, 0.8982], ["Ge", 0.2585, 0.0107, 0.9411], ["N", 0.8639, 0.2434, 0.7404], ["O", 0.3379, 0.6646, 0.6289], ["Sc", 0.6776, 0.4704, 0.6905], ["O", 0.6708, 0.6544, 0.6773], ["Sc", 0.6199, 0.7334, 0.8828], ["Sc", 0.0153, 0.6191, 0.7172], ["Ge", 0.4423, 0.495, 0.7718], ["O", 0.9989, 0.0041, 0.9651], ["O", 0.0523, 0.7614, 0.8959], ["O", 0.1755, 0.3428, 0.6274], ["Sc", 0.0166, 0.692, 0.6562], ["O", 0.0511, 0.4342, 0.7916], ["O", 0.3247, 0.16, 0.9658], ["Ge", 0.3533, 0.9685, 0.7238], ["O", 0.5232, 0.0132, 0.9643], ["N", 0.0651, 0.2842, 0.8492], ["O", 0.3441, 0.1764, 0.6292], ["Sc", 0.7478, 0.7525, 0.8215], ["N", 0.1124, 0.1921, 0.7228], ["O", 0.6666, 0.258, 0.6886], ["N", 0.735, 0.2062, 0.9169], ["O", 0.7653, 0.1268, 0.8592], ["Ge", 0.8051, 0.8021, 0.6549], ["O", 0.3193, 0.4324, 0.8019], ["Ge", 0.5896, 0.169, 0.9416], ["O", 0.3735, 0.5878, 0.7506], ["Sc", 0.8056, 0.6578, 0.7612], ["O", 0.886, 0.5132, 0.6803], ["O", 0.4618, 0.3178, 0.6811], ["O", 0.6161, 0.6234, 0.7843], ["Sc", 0.5049, 0.6601, 0.6565], ["O", 0.1181, 0.4897, 0.7243], ["Ge", 0.2506, 0.3667, 0.8365], ["O", 0.6637, 0.3236, 0.6305], ["Ge", 0.0951, 0.1491, 0.9402], ["O", 0.0086, 0.6293, 0.7623], ["Ge", 0.8925, 0.261, 0.7797], ["N", 0.1658, 0.8397, 0.9596], ["O", 0.6481, 0.3195, 0.9647], ["Ge", 0.2768, 0.2226, 0.7371], ["N", 0.1717, 0.0737, 0.9142], ["Sc", 0.1987, 0.6065, 0.7682], ["O", 0.1804, 0.6586, 0.6775], ["O", 0.7569, 0.4969, 0.7303], ["Ge", 0.1541, 0.7923, 0.8632], ["Ge", 0.5833, 0.963, 0.8627], ["O", 0.0259, 0.7894, 0.6947], ["O", 0.8284, 0.1565, 0.9654], ["Sc", 0.9332, 0.5384, 0.8026], ["Sc", 0.3503, 0.8379, 0.6567], ["O", 0.3263, 0.4956, 0.6778], ["O", 0.7839, 0.5598, 0.9164], ["N", 0.5645, 0.8095, 0.8415], ["N", 0.8576, 0.6988, 0.6319], ["Sc", 0.0025, 0.95, 0.7136], ["O", 0.1785, 0.9663, 0.8586], ["O", 0.3267, 0.656, 0.9636], ["N", 0.8234, 0.1598, 0.631], ["O", 0.1829, 0.8289, 0.6291], ["N", 0.722, 0.6418, 0.8589], ["Sc", 0.0676, 0.4616, 0.8678], ["Sc", 0.9886, 0.6603, 0.9374], ["O", 0.0004, 0.4999, 0.6294], ["O", 0.4932, 0.5066, 0.9644], ["O", 0.0123, 0.0357, 0.6287], ["O", 0.6699, 0.8191, 0.6298], ["Sc", 0.1519, 0.4807, 0.6554], ["Ge", 0.37, 0.7139, 0.8346], ["O", 0.585, 0.3308, 0.8837], ["O", 0.8713, 0.6877, 0.8036], ["O", 0.7734, 0.3415, 0.7854]]}, "structure_after_r2scan": {"lattice_angstrom": [[9.228, 5.328, 0.0], [-9.228, 5.328, 0.0], [0.0, 0.0, 46.192]], "sites_fractional": [["Si", 0.9996, 0.4991, 0.5931], ["Si", 0.17, 0.8346, 0.5936], ["Si", 0.0042, 0.0081, 0.5934], ["Si", 0.1677, 0.3347, 0.5917], ["Si", 0.3344, 0.6661, 0.5927], ["Si", 0.335, 0.1669, 0.5933], ["Si", 0.4992, 0.4985, 0.5927], ["Si", 0.6694, 0.8326, 0.5934], ["Si", 0.501, 0.0029, 0.5943], ["Si", 0.6669, 0.3331, 0.5946], ["Si", 0.8377, 0.6738, 0.595], ["Si", 0.8308, 0.1633, 0.5944], ["C", 0.1672, 0.6661, 0.5799], ["C", 0.3347, 0.0008, 0.5799], ["C", 0.1706, 0.1697, 0.5792], ["C", 0.3347, 0.5014, 0.5789], ["C", 0.5022, 0.8353, 0.581], ["C", 0.5018, 0.3335, 0.58], ["C", 0.6676, 0.6661, 0.5802], ["C", 0.8335, 0.9991, 0.5798], ["C", 0.6668, 0.1676, 0.5802], ["C", 0.8337, 0.5026, 0.5812], ["C", 0.0044, 0.8387, 0.5805], ["C", 0.9988, 0.3323, 0.5798], ["Si", 0.1665, 0.6663, 0.5389], ["Si", 0.3334, 0.0002, 0.539], ["Si", 0.1674, 0.1668, 0.5386], ["Si", 0.3335, 0.5003, 0.5384], ["Si", 0.5007, 0.834, 0.5392], ["Si", 0.5005, 0.3332, 0.539], ["Si", 0.6671, 0.6664, 0.5391], ["Si", 0.8331, 0.9996, 0.539], ["Si", 0.6665, 0.1667, 0.5393], ["Si", 0.833, 0.5004, 0.5395], ["Si", 0.0009, 0.8345, 0.5393], ["Si", 0.9994, 0.3329, 0.5389], ["C", 0.1667, 0.5, 0.5253], ["C", 0.3333, 0.8333, 0.5253], ["C", 0.1667, 1.0, 0.5253], ["C", 0.3333, 0.3333, 0.5253], ["C", 0.5, 0.6667, 0.5253], ["C", 0.5, 0.1667, 0.5253], ["C", 0.6667, 0.5, 0.5253], ["C", 0.8333, 0.8333, 0.5253], ["C", 0.6667, 1.0, 0.5253], ["C", 0.8333, 0.3333, 0.5253], ["C", 0.0, 0.6667, 0.5253], ["C", 0.0, 0.1667, 0.5253], ["Si", 0.1667, 0.5, 0.4843], ["Si", 0.3333, 0.8333, 0.4843], ["Si", 0.1667, 1.0, 0.4843], ["Si", 0.3333, 0.3333, 0.4843], ["Si", 0.5, 0.6667, 0.4843], ["Si", 0.5, 0.1667, 0.4843], ["Si", 0.6667, 0.5, 0.4843], ["Si", 0.8333, 0.8333, 0.4843], ["Si", 0.6667, 1.0, 0.4843], ["Si", 0.8333, 0.3333, 0.4843], ["Si", 0.0, 0.6667, 0.4843], ["Si", 0.0, 0.1667, 0.4843], ["C", 0.1667, 0.6667, 0.4706], ["C", 0.3333, 0.0, 0.4706], ["C", 0.1667, 0.1667, 0.4706], ["C", 0.3333, 0.5, 0.4706], ["C", 0.5, 0.8333, 0.4706], ["C", 0.5, 0.3333, 0.4706], ["C", 0.6667, 0.6667, 0.4706], ["C", 0.8333, 0.0, 0.4706], ["C", 0.6667, 0.1667, 0.4706], ["C", 0.8333, 0.5, 0.4706], ["C", 0.0, 0.8333, 0.4706], ["C", 0.0, 0.3333, 0.4706], ["Si", 0.1667, 0.6667, 0.4297], ["Si", 0.3333, 0.0, 0.4297], ["Si", 0.1667, 0.1667, 0.4297], ["Si", 0.3333, 0.5, 0.4297], ["Si", 0.5, 0.8333, 0.4297], ["Si", 0.5, 0.3333, 0.4297], ["Si", 0.6667, 0.6667, 0.4297], ["Si", 0.8333, 0.0, 0.4297], ["Si", 0.6667, 0.1667, 0.4297], ["Si", 0.8333, 0.5, 0.4297], ["Si", 0.0, 0.8333, 0.4297], ["Si", 0.0, 0.3333, 0.4297], ["C", 1.0, 0.5, 0.4162], ["C", 0.1667, 0.8333, 0.4162], ["C", 0.0, 0.0, 0.4162], ["C", 0.1667, 0.3333, 0.4162], ["C", 0.3333, 0.6667, 0.4162], ["C", 0.3333, 0.1667, 0.4162], ["C", 0.5, 0.5, 0.4162], ["C", 0.6667, 0.8333, 0.4162], ["C", 0.5, 1.0, 0.4162], ["C", 0.6667, 0.3333, 0.4162], ["C", 0.8333, 0.6667, 0.4162], ["C", 0.8333, 0.1667, 0.4162], ["Si", 1.0, 0.5, 0.3752], ["Si", 0.1667, 0.8333, 0.3752], ["Si", 0.0, 0.0, 0.3752], ["Si", 0.1667, 0.3333, 0.3752], ["Si", 0.3333, 0.6667, 0.3752], ["Si", 0.3333, 0.1667, 0.3752], ["Si", 0.5, 0.5, 0.3752], ["Si", 0.6667, 0.8333, 0.3752], ["Si", 0.5, 1.0, 0.3752], ["Si", 0.6667, 0.3333, 0.3752], ["Si", 0.8333, 0.6667, 0.3752], ["Si", 0.8333, 0.1667, 0.3752], ["C", 0.1667, 0.6667, 0.3616], ["C", 0.3333, 0.0, 0.3616], ["C", 0.1667, 0.1667, 0.3616], ["C", 0.3333, 0.5, 0.3616], ["C", 0.5, 0.8333, 0.3616], ["C", 0.5, 0.3333, 0.3616], ["C", 0.6667, 0.6667, 0.3616], ["C", 0.8333, 0.0, 0.3616], ["C", 0.6667, 0.1667, 0.3616], ["C", 0.8333, 0.5, 0.3616], ["C", 0.0, 0.8333, 0.3616], ["C", 0.0, 0.3333, 0.3616], ["H", 0.1667, 0.6667, 0.3384], ["H", 0.3333, 0.0, 0.3384], ["H", 0.1667, 0.1667, 0.3384], ["H", 0.3333, 0.5, 0.3384], ["H", 0.5, 0.8333, 0.3384], ["H", 0.5, 0.3333, 0.3384], ["H", 0.6667, 0.6667, 0.3384], ["H", 0.8333, 0.0, 0.3384], ["H", 0.6667, 0.1667, 0.3384], ["H", 0.8333, 0.5, 0.3384], ["H", 0.0, 0.8333, 0.3384], ["H", 0.0, 0.3333, 0.3384], ["Si", 0.9962, 0.498, 0.9994], ["Si", 0.1674, 0.8345, 0.9978], ["Si", 0.9979, 0.9989, 0.0007], ["Si", 0.1641, 0.3294, 0.9981], ["Si", 0.3306, 0.6645, 0.9988], ["Si", 0.3307, 0.1641, 0.0013], ["Si", 0.4962, 0.4986, 0.9999], ["Si", 0.6665, 0.831, 0.9991], ["Si", 0.5033, 0.0001, 0.0002], ["Si", 0.6614, 0.3293, 0.0004], ["Si", 0.8351, 0.6669, 0.0011], ["Si", 0.8306, 0.1627, 0.0007], ["C", 0.164, 0.6661, 0.0122], ["C", 0.3343, 0.9982, 0.0131], ["C", 0.1647, 0.1657, 0.0137], ["C", 0.3293, 0.4973, 0.013], ["C", 0.4992, 0.8312, 0.0125], ["C", 0.4971, 0.3324, 0.0135], ["C", 0.6658, 0.6649, 0.0132], ["C", 0.8309, 0.997, 0.0139], ["C", 0.6663, 0.1663, 0.0142], ["C", 0.8301, 0.4969, 0.0134], ["C", 0.0015, 0.8339, 0.0135], ["C", 0.999, 0.3322, 0.0126], ["Si", 0.1661, 0.6668, 0.0538], ["Si", 0.3331, 0.999, 0.0542], ["Si", 0.1662, 0.167, 0.0545], ["Si", 0.332, 0.499, 0.054], ["Si", 0.4999, 0.8328, 0.054], ["Si", 0.4994, 0.3333, 0.0545], ["Si", 0.6664, 0.6665, 0.0543], ["Si", 0.8325, 0.999, 0.0546], ["Si", 0.6666, 0.1666, 0.0548], ["Si", 0.8326, 0.4991, 0.0544], ["Si", 0.0007, 0.8336, 0.0544], ["Si", 0.0003, 0.3335, 0.054], ["C", 0.1667, 0.5, 0.068], ["C", 0.3333, 0.8333, 0.068], ["C", 0.1667, 1.0, 0.068], ["C", 0.3333, 0.3333, 0.068], ["C", 0.5, 0.6667, 0.068], ["C", 0.5, 0.1667, 0.068], ["C", 0.6667, 0.5, 0.068], ["C", 0.8333, 0.8333, 0.068], ["C", 0.6667, 1.0, 0.068], ["C", 0.8333, 0.3333, 0.068], ["C", 0.0, 0.6667, 0.068], ["C", 0.0, 0.1667, 0.068], ["Si", 0.1667, 0.5, 0.109], ["Si", 0.3333, 0.8333, 0.109], ["Si", 0.1667, 1.0, 0.109], ["Si", 0.3333, 0.3333, 0.109], ["Si", 0.5, 0.6667, 0.109], ["Si", 0.5, 0.1667, 0.109], ["Si", 0.6667, 0.5, 0.109], ["Si", 0.8333, 0.8333, 0.109], ["Si", 0.6667, 1.0, 0.109], ["Si", 0.8333, 0.3333, 0.109], ["Si", 0.0, 0.6667, 0.109], ["Si", 0.0, 0.1667, 0.109], ["C", 0.1667, 0.6667, 0.1227], ["C", 0.3333, 0.0, 0.1227], ["C", 0.1667, 0.1667, 0.1227], ["C", 0.3333, 0.5, 0.1227], ["C", 0.5, 0.8333, 0.1227], ["C", 0.5, 0.3333, 0.1227], ["C", 0.6667, 0.6667, 0.1227], ["C", 0.8333, 0.0, 0.1227], ["C", 0.6667, 0.1667, 0.1227], ["C", 0.8333, 0.5, 0.1227], ["C", 0.0, 0.8333, 0.1227], ["C", 0.0, 0.3333, 0.1227], ["Si", 0.1667, 0.6667, 0.1635], ["Si", 0.3333, 0.0, 0.1635], ["Si", 0.1667, 0.1667, 0.1635], ["Si", 0.3333, 0.5, 0.1635], ["Si", 0.5, 0.8333, 0.1635], ["Si", 0.5, 0.3333, 0.1635], ["Si", 0.6667, 0.6667, 0.1635], ["Si", 0.8333, 0.0, 0.1635], ["Si", 0.6667, 0.1667, 0.1635], ["Si", 0.8333, 0.5, 0.1635], ["Si", 0.0, 0.8333, 0.1635], ["Si", 0.0, 0.3333, 0.1635], ["C", 1.0, 0.5, 0.177], ["C", 0.1667, 0.8333, 0.177], ["C", 0.0, 0.0, 0.177], ["C", 0.1667, 0.3333, 0.177], ["C", 0.3333, 0.6667, 0.177], ["C", 0.3333, 0.1667, 0.177], ["C", 0.5, 0.5, 0.177], ["C", 0.6667, 0.8333, 0.177], ["C", 0.5, 1.0, 0.177], ["C", 0.6667, 0.3333, 0.177], ["C", 0.8333, 0.6667, 0.177], ["C", 0.8333, 0.1667, 0.177], ["Si", 1.0, 0.5, 0.218], ["Si", 0.1667, 0.8333, 0.218], ["Si", 0.0, 0.0, 0.218], ["Si", 0.1667, 0.3333, 0.218], ["Si", 0.3333, 0.6667, 0.218], ["Si", 0.3333, 0.1667, 0.218], ["Si", 0.5, 0.5, 0.218], ["Si", 0.6667, 0.8333, 0.218], ["Si", 0.5, 1.0, 0.218], ["Si", 0.6667, 0.3333, 0.218], ["Si", 0.8333, 0.6667, 0.218], ["Si", 0.8333, 0.1667, 0.218], ["C", 0.1667, 0.6667, 0.2317], ["C", 0.3333, 0.0, 0.2317], ["C", 0.1667, 0.1667, 0.2317], ["C", 0.3333, 0.5, 0.2317], ["C", 0.5, 0.8333, 0.2317], ["C", 0.5, 0.3333, 0.2317], ["C", 0.6667, 0.6667, 0.2317], ["C", 0.8333, 0.0, 0.2317], ["C", 0.6667, 0.1667, 0.2317], ["C", 0.8333, 0.5, 0.2317], ["C", 0.0, 0.8333, 0.2317], ["C", 0.0, 0.3333, 0.2317], ["H", 0.1667, 0.6667, 0.2549], ["H", 0.3333, 0.0, 0.2549], ["H", 0.1667, 0.1667, 0.2549], ["H", 0.3333, 0.5, 0.2549], ["H", 0.5, 0.8333, 0.2549], ["H", 0.5, 0.3333, 0.2549], ["H", 0.6667, 0.6667, 0.2549], ["H", 0.8333, 0.0, 0.2549], ["H", 0.6667, 0.1667, 0.2549], ["H", 0.8333, 0.5, 0.2549], ["H", 0.0, 0.8333, 0.2549], ["H", 0.0, 0.3333, 0.2549], ["O", 0.5068, 0.0738, 0.7411], ["O", 0.5022, 0.5898, 0.9119], ["Sc", 0.4946, 0.1658, 0.6596], ["O", 0.795, 0.8315, 0.9109], ["Sc", 0.3243, 0.5178, 0.9374], ["O", 0.4884, 0.0031, 0.6301], ["O", 0.1067, 0.4738, 0.9099], ["Ge", 0.6895, 0.2305, 0.8801], ["O", 0.4827, 0.4905, 0.6283], ["O", 0.3261, 0.8026, 0.8629], ["Sc", 0.6749, 0.6471, 0.9407], ["N", 0.9918, 0.2815, 0.6772], ["O", 0.2834, 0.5358, 0.8531], ["O", 0.3656, 0.9873, 0.6852], ["Sc", 0.9835, 0.9256, 0.8864], ["O", 0.2271, 0.03, 0.7317], ["O", 0.4695, 0.7838, 0.6824], ["Sc", 0.3291, 0.6374, 0.7097], ["N", 0.1557, 0.322, 0.9592], ["Ge", 0.902, 0.117, 0.8354], ["Ge", 0.0139, 0.2882, 0.717], ["O", 0.2939, 0.7148, 0.8021], ["O", 0.8835, 0.9489, 0.8497], ["Sc", 0.3558, 0.1507, 0.8781], ["Sc", 0.7468, 0.9873, 0.9311], ["O", 0.0588, 0.6284, 0.8439], ["Ge", 0.7323, 0.5063, 0.8796], ["O", 0.5162, 0.0863, 0.8642], ["O", 0.8695, 0.826, 0.7432], ["Sc", 0.8208, 0.3196, 0.6577], ["O", 0.9545, 0.1372, 0.9173], ["O", 0.8444, 0.6691, 0.9656], ["O", 0.8334, 0.4077, 0.8677], ["N", 0.8531, 0.0968, 0.7988], ["Sc", 0.6803, 0.2674, 0.7395], ["O", 0.9849, 0.4951, 0.9633], ["O", 0.3303, 0.2865, 0.8555], ["Ge", 0.9264, 0.1097, 0.6544], ["O", 0.4237, 0.0882, 0.9204], ["N", 0.4346, 0.3367, 0.7539], ["Sc", 0.3298, 0.3273, 0.653], ["O", 0.264, 0.7749, 0.7316], ["O", 0.6749, 0.8269, 0.9633], ["N", 0.8735, 0.9549, 0.6779], ["Sc", 0.9563, 0.3225, 0.9368], ["O", 0.5921, 0.9012, 0.8983], ["Ge", 0.2564, 0.0078, 0.9412], ["N", 0.8602, 0.2403, 0.7402], ["O", 0.3363, 0.662, 0.6289], ["Sc", 0.6748, 0.4674, 0.6898], ["O", 0.6691, 0.6519, 0.6769], ["Sc", 0.6168, 0.7284, 0.8825], ["Sc", 0.0129, 0.6159, 0.7168], ["Ge", 0.4358, 0.4872, 0.7724], ["O", 0.9973, 0.0039, 0.9651], ["O", 0.0543, 0.7614, 0.8967], ["O", 0.1745, 0.3408, 0.6274], ["Sc", 0.0149, 0.6892, 0.6559], ["O", 0.046, 0.4276, 0.7913], ["O", 0.3229, 0.1579, 0.9658], ["Ge", 0.3488, 0.9633, 0.7235], ["O", 0.5222, 0.0109, 0.9644], ["N", 0.0565, 0.2797, 0.8494], ["O", 0.3423, 0.1738, 0.6292], ["Sc", 0.7446, 0.7466, 0.8212], ["N", 0.1066, 0.1855, 0.7232], ["O", 0.6643, 0.2548, 0.6885], ["N", 0.7315, 0.2005, 0.9169], ["O", 0.7561, 0.1166, 0.8593], ["Ge", 0.8032, 0.7993, 0.6543], ["O", 0.3131, 0.4253, 0.8025], ["Ge", 0.5877, 0.1661, 0.9417], ["O", 0.3677, 0.5799, 0.751], ["Sc", 0.7979, 0.6472, 0.761], ["O", 0.8838, 0.5101, 0.6804], ["O", 0.4614, 0.3159, 0.6806], ["O", 0.6097, 0.6155, 0.785], ["Sc", 0.503, 0.6572, 0.6561], ["O", 0.1153, 0.4858, 0.7241], ["Ge", 0.242, 0.3604, 0.8369], ["O", 0.6631, 0.3213, 0.6305], ["Ge", 0.0951, 0.1488, 0.9404], ["O", 0.0026, 0.6221, 0.7621], ["Ge", 0.8859, 0.2551, 0.7795], ["N", 0.1647, 0.8372, 0.9597], ["O", 0.6467, 0.3175, 0.9646], ["Ge", 0.2708, 0.2156, 0.7377], ["N", 0.1698, 0.0717, 0.9145], ["Sc", 0.1923, 0.599, 0.7676], ["O", 0.1781, 0.6552, 0.6774], ["O", 0.7481, 0.489, 0.7299], ["Ge", 0.1532, 0.7904, 0.8637], ["Ge", 0.5719, 0.9536, 0.863], ["O", 0.024, 0.7863, 0.6946], ["O", 0.8263, 0.1553, 0.9654], ["Sc", 0.9287, 0.5319, 0.8024], ["Sc", 0.3484, 0.8348, 0.6563], ["O", 0.3244, 0.4925, 0.6776], ["O", 0.7845, 0.5571, 0.9158], ["N", 0.559, 0.8036, 0.8413], ["N", 0.8545, 0.6939, 0.6319], ["Sc", 0.9964, 0.9435, 0.7137], ["O", 0.1773, 0.9641, 0.859], ["O", 0.3277, 0.6564, 0.9637], ["N", 0.8232, 0.1586, 0.631], ["O", 0.1809, 0.826, 0.6291], ["N", 0.7176, 0.6357, 0.8587], ["Sc", 0.0628, 0.4602, 0.8682], ["Sc", 0.9892, 0.6578, 0.9375], ["O", 0.9992, 0.4978, 0.6294], ["O", 0.4931, 0.507, 0.9644], ["O", 0.0092, 0.0324, 0.6286], ["O", 0.6688, 0.8171, 0.6298], ["Sc", 0.1509, 0.4783, 0.6551], ["Ge", 0.3648, 0.7058, 0.8343], ["O", 0.5814, 0.325, 0.8843], ["O", 0.8658, 0.6806, 0.8034], ["O", 0.7689, 0.3379, 0.7851]]}, "definitions": "The barrier for holes is the channel's valence edge less the insulator's, and that for electrons is the insulator's conduction edge less the channel's. By our own rule, the glass's valence edge passes over one filled level for every 20 anions, which in oxides usually puts it 0.2 to 0.7 eV under the highest, and with nitrogen can put it further. Its conduction edge passes over up to as many empty levels that are spread over fewer than ten atoms.", "run_times": ["r²SCAN and HSE06 on the channel's crystal (8 atoms): 8 s on 16 vCPUs (Intel Xeon).", "melt, quench and vibrations of the glass with PET-MAD, 6 runs (114 atoms): 2,421 to 2,830 s each on 4 vCPUs (AMD EPYC).", "r²SCAN relaxation of the glass in the DFT code, 6 runs (114 atoms): 245 to 804 s each on 16 vCPUs (AMD EPYC, Intel Xeon).", "levels of the glass in the DFT code, once with HSE06 and twice with dielectric-dependent PBE0, 6 runs (114 atoms): 308 to 1,534 s each on 16 vCPUs (AMD EPYC, Intel Xeon).", "melt and quench of the insulator on the channel with PET-MAD, 10 runs (286 atoms): 560 to 1,545 s each on 16 vCPUs (AMD EPYC, Intel Xeon).", "r²SCAN relaxation of the stack in the DFT code, 10 runs (382 atoms): 212 to 466 s each on 16 vCPUs (AMD EPYC, Intel Xeon)."]}